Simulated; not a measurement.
{"film": "amorphous In–Ga–Zn oxide (In:Ga:Zn = 2:3:1)", "defect": "one N in place of an O", "series": "N atoms in place of O in amorphous In–Ga–Zn oxide (In:Ga:Zn = 2:3:1), from site to site", "method": "Plane-wave PAW DFT in our DFT code, at the one k-point (¼, ¼, ¼) and at the film's own fixed lattice. r²SCAN found the structures, with the middle of a smooth cutoff at 330 eV in the searches and then at 540 eV. HSE06, DD-PBE0 and HISS are single points at those structures, at 510 eV. DD-PBE0 has 1/ε∞ = 0.282 of exact exchange, by the film's calculated ε∞, and HISS is a double range-separated hybrid. An even number of electrons was relaxed without spin, and then tested for a lower magnetic state in r²SCAN, but not in the hybrids. \"HSE06, relaxed\" is no single point, but has each structure converged again in HSE06. At each charge DFT relaxed starting structures about the site. Where a first round of those gave a form of the wanted sort, with an even number of electrons, a learned potential proposed more. The lowest form of that sort was taken, which needn't be the lowest in the cell. Where hops were searched, it then settled, step by step, into any lower minimum that it reaches with its charge kept, either over less than 0.2 eV or, if that minimum is no hop away, by a way no higher than its lowest hop. The film wasn't annealed about it. At −1 it's the ion N³⁻ at the chosen O's site, or within 2.5 Å of it. At 0 that N has one hole, and at +1 it's bonded to a neighbouring O, wherever the two then lie. A lone N with two holes, or one that is bonded to several O, wasn't searched. A single hole counts as trapped if two atoms have at least 0.45 of its spin in r²SCAN, by Hirshfeld's moments. r²SCAN tends to spread a hole, and to distort the film too little about it. It may find none where a hybrid would, and the hybrids' single points may bind one too weakly. That, or a missed form, would make the correlation energy U too low. A formation energy has the Fermi level at the same method's conduction edge, counts N from ½N₂ and O from ½O₂ at rest, and has Kumagai and Oba's correction for a charge's images. A level (q/q′) is the Fermi level at which those charges' lowest forms tie. Unless they say otherwise, levels are counted from the same method's conduction edge in the perfect cell, with its atoms at rest, so a positive one is in the band. The valence edge is that cell's highest filled level, and a level under it means that the holes would rather be in the band. Two charges' forms may lie at different places, and what is calculated from both then includes the energy of that move. The edges are from a 2×2×2 mesh through Γ. Electrons that spread over more than a quarter of the atoms are the band's, and give no value. Atoms' charges and spins, lengths and harmonic wavenumbers are r²SCAN's, the last with all but the defect's own atoms held. A free energy adds the ideal gases, those atoms' modes and an O₂'s spin states, less the chosen O's three modes for each O of the film that those atoms include or replace, and no other change in the film's vibrations or edges. To see whether the glass itself had relaxed, each of r²SCAN's forms was undone and relaxed, which can miss a gain. A form one hop away wasn't, and may include one. It's the end of a hop that was recorded, and others may end lower. In, Ga and Zn count as bonded to O, F or N within 2.65, 2.35 and 2.5 Å, and to Cl within 0.35 more. Two anions are bonded within 2.1 Å, or 2.3 with Cl. A metal's count of O leaves out an added O₂. Its bond to O is broken or made if it passes that length by 0.15 Å on both sides. Coordinates are in Å from the middle of the defect's anions, or from the O that has most of a lone hole, as are a form's distances to the chosen site and to other forms. The film's change leaves out any atom that is added or taken out, with its bonds.", "film's_making": "The film is modelled by 8 cubic, periodic and stoichiometric cells of 174 atoms, with no surface and no hydrogen of their own. A learned potential cooled each from a melt, at 10 K/ps from 1,900 to 700 K, at no pressure. r²SCAN relaxed the cells to zero pressure, though a cube keeps a shear stress of about 1 GPa, and aged them: it put a vacancy (neutral, and +2) or a proton at each O, or a hydride beside each metal atom, relaxed, undid that and relaxed again, and kept any form that was over 0.04 eV lower with no O–O or metal–metal bond. A wider search can still find lower ones. A sputtered or ALD film isn't made so, and its structure may differ.", "known_errors": "At 30 sites of ten such defects in three compositions, r²SCAN's search was repeated with up to twice the starts and other random shakes. Of their 55 forms, 51 kept their energy within 0.05 eV. The other four differed by 0.3 to 0.5 eV (20 to 35% of r²SCAN's mean gap), two each way, so a search can miss a lower form. In cells four times as large, relaxed again in r²SCAN at the lower cutoff and with no new search, 55 formation energies moved by 0.13 eV, and 39 levels by 0.12 (root mean squares; both about 9% of that gap). Those of charged added O, of two holes and of two trapped electrons moved by up to 0.5. At the same structures, 16 r²SCAN levels differed in VASP by 0.04 eV, and 47 formation energies by 0.08 (root mean squares; 3 and 6% of that gap). From each method's conduction edge, 27 two-electron levels of added O, and of N, F or Cl in an O's place, lay on average 0.60 eV higher in r²SCAN than in the RPA with G₀W₀'s edge, and 0.42 higher in HSE06 (20 and 14% of G₀W₀'s gap). DD-PBE0's and HISS's differed from the RPA's by 2 and 4% of it (root mean squares).", "lab_check": "No energy or level of this defect in an amorphous film was compared with a measurement, so those and their trends with composition are unchecked. In crystals, the enthalpies of making Zn₃N₂, GaN and InN from their metals' oxides and N₂, with O₂ given off, were compared with measured ones, at 298 K and with r²SCAN's harmonic modes. HSE06's were 8% too low (0.39 eV for each N; a root mean square), which misses our bar of 0.2 eV, DD-PBE0's 8%, r²SCAN's 6% and HISS's 3%. HSE06's changes between metals were off by 22% of the measured changes, within our bar of 50%. In crystalline ZnO, the (0/−1) level's depth under the conduction edge was compared with a measured optical threshold. HSE06's was 45% too shallow (0.95 eV), which misses our bar of 0.3 eV, r²SCAN's 72%, DD-PBE0's 30% and HISS's 27%, though a threshold can overstate a level's depth. There HSE06 puts most of the neutral form's hole on N, as is observed. The level's change between oxides is unchecked. HSE06's gap of amorphous InGaZnO₄ is 21% under measured ones, and DD-PBE0's and HISS's are 8 to 9% over.", "cell": {"atoms": "In24 Ga36 Zn12 O102", "side_Å": 13.04, "film's_density_g/cm³": 5.81}, "site": "cell 4, site 146 (In2Ga2), an O that was chosen at random, apart from its cell's others", "that_O_in_the_perfect_film": {"its_metals_(and_how_many_O_each_has)": "Ga at 1.86 Å (4 O), Ga at 2.06 Å (6 O), In at 2.20 Å (5 O), In at 2.23 Å (5 O)", "Bader_charge_e": -1.3, "electron's_potential_energy_over_the_mean_at_O_eV": -0.7, "atoms_within_3.5_Å_of_it_xyz": "O 0.00 0.00 0.00; Ga 1.64 0.04 -0.88; Ga -1.83 0.57 -0.76; In -0.72 -1.93 0.76; In -0.01 1.46 1.68; O 2.58 -0.14 0.69; O -2.04 1.27 1.20; O -2.46 -1.25 -0.31; O -1.33 -0.28 -2.47; O -1.25 2.31 -1.32; O 2.00 -1.55 -1.79; O 0.41 0.06 3.20; O 2.37 1.67 -1.40; O 0.97 -2.84 1.57; O 0.94 3.15 1.01; O -1.93 -1.52 2.41"}, "cell's_gap_eV": {"r²SCAN": 1.7, "HSE06": 2.83, "DD-PBE0": 3.84, "HISS": 3.78, "HSE06, relaxed": 2.9}, "calculated_static_permittivity_in_the_correction": 12.9, "charges": [{"charge": "+1", "starting_structures": "33", "it_is": "N bonded to an O", "bonds": ["O–N at 1.502 Å"], "its_anions": [{"atom": "O", "its_metals_(and_how_many_O_each_has)": "Zn at 1.91 Å (4 O), In at 2.33 Å (5 O)", "Bader_charge_e": -0.89}, {"atom": "N", "its_metals_(and_how_many_O_each_has)": "Ga at 1.94 Å (3 O), In at 2.23 Å (4 O), In at 2.25 Å (4 O)", "Bader_charge_e": -0.89}], "from_the_chosen_site_Å": 1.61, "film's_change": {"furthest_move": "Ga by 0.94 Å", "move_over_0.5_Å": "1 Ga and 1 O", "bonds_broken": "1 Ga–O", "bonds_made": "1 Ga–O"}, "atoms_within_3.5_Å_xyz": "O 0.72 -0.16 0.15; N -0.72 0.16 -0.15; Ga -0.46 0.39 -2.06; Zn 0.97 -1.48 1.50; In -1.36 1.78 1.24; In -2.07 -1.56 0.36; O 0.39 -1.25 -2.44; O 0.69 1.93 -1.97; In 2.77 0.96 0.13; O -0.53 -2.70 1.26; O -1.08 0.37 2.82; Ga 1.86 -1.89 -1.49; O 1.76 2.66 0.70; O 1.95 -2.74 0.19", "its_own_atoms'_wavenumbers_cm⁻¹": [798, 638, 523, 464, 316, 237], "highest_filled_Kohn–Sham_level,_where_it's_over_the_valence_edge_and_lies_at_the_defect,_from_the_conduction_edge_eV": {"HSE06": -2.57, "DD-PBE0": -3.56, "HISS": -3.45, "HSE06, relaxed": -2.5}, "formation_energy_eV": {"r²SCAN": 5.49, "HSE06": 5.73, "DD-PBE0": 6.25, "HISS": 6.56, "HSE06, relaxed": 5.77}, "of_which_the_images'_correction_in_r²SCAN_eV": 0.09, "to_add_for_a_free_energy_eV": {"against": "1 bar of N₂ and 0.2 bar of O₂", "100 °C": -0.08}}, {"charge": "0", "starting_structures": "8, of which 1 shared their charge with a band, or had no bond to hold it", "its_anions": [{"atom": "N", "its_metals_(and_how_many_O_each_has)": "Ga at 1.87 Å (3 O), In at 2.17 Å (4 O), In at 2.22 Å (4 O), Ga at 2.24 Å (5 O)", "Bader_charge_e": -1.22, "spin": 0.62}], "atoms_with_at_least_0.1_of_the_hole's_spin": [{"atom": "N", "its_metals_(and_how_many_O_each_has)": "Ga at 1.87 Å (3 O), In at 2.17 Å (4 O), In at 2.22 Å (4 O), Ga at 2.24 Å (5 O)", "Bader_charge_e": -1.22, "spin": 0.62, "is_the_defect's_own_atom": true}, {"atom": "O", "its_metals_(and_how_many_O_each_has)": "Ga at 1.87 Å (3 O), Zn at 1.89 Å (4 O), In at 2.09 Å (5 O)", "Bader_charge_e": -1.27, "spin": 0.1, "from_the_first_Å": 2.58, "is_the_defect's_own_atom": false}], "from_the_chosen_site_Å": 0.1, "film's_change": {"furthest_move": "O by 0.11 Å"}, "atoms_within_3.5_Å_xyz": "N 0.00 0.00 0.00; Ga 1.59 0.07 -0.99; In -0.77 -1.88 0.74; In -0.11 1.51 1.63; Ga -2.01 0.64 -0.75; O 2.49 -0.14 0.63; O -2.17 1.32 1.18; O -1.42 -0.21 -2.44; O -2.57 -1.19 -0.32; O -1.37 2.37 -1.32; O 1.99 -1.52 -1.88; O 0.31 0.11 3.17; O 2.37 1.71 -1.42; O 0.91 -2.87 1.57; Zn 2.41 -1.61 1.81; O -2.01 -1.49 2.40; O 0.85 3.21 0.99", "formation_energy_eV": {"r²SCAN": 4.7, "HSE06": 4.84, "DD-PBE0": 4.87, "HISS": 5.01, "HSE06, relaxed": 4.82}}, {"charge": "−1", "starting_structures": "23", "it_is": "a nitride ion", "its_anions": [{"atom": "N", "its_metals_(and_how_many_O_each_has)": "Ga at 1.87 Å (3 O), Ga at 1.94 Å (4 O), In at 2.13 Å (4 O), In at 2.14 Å (4 O)", "Bader_charge_e": -1.56}], "from_the_chosen_site_Å": 0.08, "film's_change": {"furthest_move": "Zn by 0.88 Å", "move_over_0.5_Å": "1 Zn and 1 O", "bonds_broken": "1 Ga–O and 1 Zn–O", "bonds_made": "1 In–O and 1 Ga–O"}, "atoms_within_3.5_Å_xyz": "N 0.00 0.00 0.00; Ga 1.64 0.03 -0.89; Ga -1.63 0.44 -0.95; In 0.15 1.45 1.56; In -0.63 -1.89 0.80; O 2.70 -0.19 0.63; O -2.43 -1.31 -0.37; O -1.14 2.28 -1.30; O -1.24 -0.36 -2.62; O -1.94 1.15 1.86; O 2.07 -1.52 -1.86; O 0.40 0.17 3.23; O 2.45 1.69 -1.37; O 1.04 -2.84 1.70", "its_own_atoms'_wavenumbers_cm⁻¹": [728, 579, 554], "highest_filled_Kohn–Sham_level,_where_it's_over_the_valence_edge_and_lies_at_the_defect,_from_the_conduction_edge_eV": {"HSE06": -2.42, "DD-PBE0": -3.4, "HISS": -3.26}, "formation_energy_eV": {"r²SCAN": 3.54, "HSE06": 3.34, "DD-PBE0": 2.97, "HISS": 3.27}, "of_which_the_images'_correction_in_r²SCAN_eV": 0.12, "to_add_for_a_free_energy_eV": {"against": "1 bar of N₂ and 0.2 bar of O₂", "100 °C": -0.04}}], "between_the_charges'_forms_in_r²SCAN_Å": {"+1 and 0": 1.5, "+1 and −1": 1.7, "0 and −1": 0.2}, "levels_from_the_conduction_edge_eV": {"(+1/−1)": {"r²SCAN": -0.98, "HSE06": -1.2, "DD-PBE0": -1.64, "HISS": -1.65}, "(+1/0)": {"r²SCAN": -0.79, "HSE06": -0.89, "DD-PBE0": -1.38, "HISS": -1.55, "HSE06, relaxed": -0.95}, "(0/−1)": {"r²SCAN": -1.16, "HSE06": -1.5, "DD-PBE0": -1.9, "HISS": -1.74}}, "those_levels_over_the_valence_edge_eV": {"(+1/−1)": {"r²SCAN": 0.73, "HSE06": 1.63, "DD-PBE0": 2.2, "HISS": 2.14}, "(+1/0)": {"r²SCAN": 0.91, "HSE06": 1.94, "DD-PBE0": 2.47, "HISS": 2.23, "HSE06, relaxed": 1.95}, "(0/−1)": {"r²SCAN": 0.54, "HSE06": 1.33, "DD-PBE0": 1.94, "HISS": 2.04}}, "correlation_energy_U,_the_second_electron's_level_less_the_first's_eV": {"r²SCAN": -0.37, "HSE06": -0.61, "DD-PBE0": -0.53, "HISS": -0.19}, "stablest_of_these_charges_at_the_conduction_edge,_before_any_hop": {"r²SCAN": "−1", "HSE06": "−1", "DD-PBE0": "−1", "HISS": "−1"}, "those_methods_agree_on_it": true, "formation_energy_of_this_site's_bare_vacancy,_before_any_settling_elsewhere,_by_charge_eV": {"+2": {"r²SCAN": 4.13, "HSE06": 4.57, "DD-PBE0": 5.55, "HISS": 6.03, "HSE06, relaxed": 4.66}, "0": {"r²SCAN": 4.32, "HSE06": 4.14, "DD-PBE0": 4.23, "HISS": 4.68, "HSE06, relaxed": 4.14}}, "energy_of_filling_it_from_½N₂,_with_electrons_at_the_conduction_edge_eV": {"from charge 0 to −1": {"r²SCAN": -0.78, "HSE06": -0.81, "DD-PBE0": -1.27, "HISS": -1.41}, "from charge +2 to −1": {"r²SCAN": -0.6, "HSE06": -1.23, "DD-PBE0": -2.58, "HISS": -2.76}}, "notes": ["At charge −1, relaxing in HSE06 led to another structure, with a move of 0.6 Å, so that has no value."], "note_on_the_runs": "A run of rough relaxations has up to four, with the time of all and the steps of the longest.", "run_times": ["rough r²SCAN relaxations of a search, in our DFT code, 33 runs (174 atoms): 82 to 1,301 s each on 4 vCPUs (AMD EPYC, Intel Xeon).", "relaxations with a learned potential, and not DFT, 2 runs (174 atoms): 6 to 7 s each on one shared H100.", "r²SCAN relaxation and single point, in our DFT code, 3 runs (174 atoms): 227 to 566 s each on 8 vCPUs (AMD EPYC, Intel Xeon).", "single points in HSE06, DD-PBE0, HISS, with the search for lower states, in our DFT code, 3 runs (174 atoms): 43 to 101 s each on one H100.", "HSE06 relaxation and single point, in our DFT code, 3 runs (174 atoms): 25 to 47 s each on one H100.", "r²SCAN force constants by finite differences, in our DFT code, 3 runs (174 atoms): 239 to 463 s each on 8 vCPUs (AMD EPYC, Intel Xeon).", "the molecule N₂ in each method, with its modes, in our DFT code (2 atoms): 356 s on 8 vCPUs (Intel Xeon).", "the molecule O₂ in each method, in our DFT code (2 atoms): 42 s on one H200.", "rough r²SCAN relaxations of a search, in our DFT code (174 atoms): 9 s on one H200.", "r²SCAN relaxation and single point, in our DFT code (174 atoms): 19 s on one H200.", "single points in HSE06, DD-PBE0, HISS, with the search for lower states, in our DFT code (174 atoms): 41 s on one H200.", "HSE06 relaxation and single point, in our DFT code (174 atoms): 30 s on one H200.", "single points in r²SCAN, HSE06, DD-PBE0, HISS, with the search for lower states, in our DFT code (174 atoms): 136 s on one H200.", "single points in HSE06, with the search for lower states, in our DFT code (174 atoms): 39 s on one H200."]}